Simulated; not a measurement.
{"formula": "CuAl0.5In0.5Se2", "space_group": "I-42d", "property": "random alloy", "of": {"alloy": "CuAl1-xInxSe2", "x": 0.5}, "method": {"name": "r²SCAN on a special quasirandom cell of 96 atoms, at 0 K and without the entropy of mixing; the gap is HSE06's without spin–orbit coupling, self-consistent on one k-point, plus what a dense mesh adds in the end members, and with degenerate band edges averaged", "program": "The DFT code, and icet 4.0 for the arrangement", "known_error": "In our tests on 14 alloys of tetrahedral semiconductors, the gap (with spin–orbit coupling, where that was calculated) was on average 0.2 eV narrower than the measured one (mostly at low temperature); outside the nitrides the bowing was on average 0.1 eV off, and usually too small; and six alloys' interaction parameters lay on average 0.03 eV from those fitted to phase diagrams, usually above."}, "notes": ["The gap with spin–orbit coupling is HSE06's, less the 0.03 eV that the coupling takes from the end members' gaps in r²SCAN, in proportion.", "The distances are means over each shared site's 4 nearest atoms."], "values": {"band_gap_eV": 1.38, "band_gap_with_spin_orbit_eV": 1.35, "gap_type": "direct", "valence_top_at": "Γ", "conduction_bottom_at": "Γ", "bowing_at_this_x_eV": 0.55, "end_members_gaps_in_this_structure_eV": {"CuAlSe2": 2.28, "CuInSe2": 0.75}, "mixing_energy_meV_per_atom": 6.4, "interaction_parameter_eV_per_shared_site": 0.103, "formation_energy_eV_per_atom": -0.65, "density_g_per_cm3": 5.27, "volume_Å3_per_atom": 23.04, "volume_above_vegards_law_percent": -0.1, "mean_nearest_neighbour_distances_Å": {"Al–Se": 2.42, "In–Se": 2.6}}, "structure": {"cell": {"a": 5.695, "c": 11.369}, "sites": [["Cu", "4a", 0, 0, 0], [{"Al": 0.5, "In": 0.5}, "4b", 0, 0, 0.5], ["Se", "8d", 0.2364, 0.25, 0.125]], "relaxed_in": "r²SCAN", "starting_structure": "one between the relaxed CuAlSe2 and CuInSe2, both begun in the structure of CuAlSe2, which is a measured one from the Crystallography Open Database"}, "ground_state": {"method": "r²SCAN", "program": "dft", "energy_above_hull_meV_per_atom": 6}, "notes_on_the_results": {"notes": ["The structure is the supercell's average, in CuAlSe2's symmetry, and the atoms lie up to 0.19 Å from its sites. A learned potential took the relaxation's first steps, and DFT finished it.", "The formation energy is relative to fcc Cu, tetragonal In, fcc Al and trigonal Se.", "Another structure of this formula, one from the Materials Project in space group I-4, lies 2 meV per atom below the crystal, which counts as a tie, and has nearly the same volume."]}, "run_times": {"this_property": ["r²SCAN single point, 2 runs (8 atoms): 6 s (245 k-points) and 9 s (75 k-points, spin-polarised) on 4 vCPUs.", "r²SCAN relaxation (8 atoms, 75 k-points, 4 steps): 11 s on 4 vCPUs (Intel Xeon Platinum 8488C).", "r²SCAN single point with band energies, 2 runs (8 atoms, 75 k-points): 7 s (bands at 38 k-points) and 8 s (bands at 11 k-points) on 4 vCPUs.", "The learned potential PET-MAD, first guess at the structure, which DFT may not use (8 atoms): 12 s on 4 vCPUs (AMD EPYC).", "r²SCAN single point, 8 runs (8 atoms): from 12 s (75 k-points, spin-polarised) to 36 s (200 k-points, spin-polarised, light settings) on 4 vCPUs, summing to 3.1 min.", "r²SCAN relaxation, 3 runs (8 atoms): from 12 s (75 k-points, 5 steps) to 46 s (200 k-points, 4 steps) on 4 vCPUs (Intel Xeon), summing to 77 s.", "r²SCAN relaxation (96 atoms, 2×2×2 k-mesh, 4 steps): 3.5 min on 16 vCPUs (Intel Xeon).", "r²SCAN single point with band energies, 4 runs (8 atoms): from 9 s (12 k-points, bands at 2 k-points) to 33 s (245 k-points, bands at 105 k-points) on 4 vCPUs, summing to 78 s.", "r²SCAN single point with band energies, 2 runs: 34 s (8 atoms, 245 k-points, bands at 336 k-points) and 43 s (96 atoms, 1 k-point, bands at 1 k-point) on 16 vCPUs (Intel Xeon).", "The learned potential PET-MAD, relaxations of the shaken end members, with the choice of their supercell (96 atoms): 60 s on 4 vCPUs (AMD EPYC).", "HSE06 single point with band energies, 4 runs (8 atoms, bands at 2 k-points): from 17 s to 33 s (both of those: 12 k-points) on 16 vCPUs, summing to 98 s.", "icet and the learned potential PET-MAD, search for a special quasirandom structure, and its relaxation to start DFT from (96 atoms): 51 s on 4 vCPUs (AMD EPYC).", "r²SCAN+SOC single point with band energies, 2 runs (8 atoms, 12 k-points, bands at 2 k-points): 22 to 45 s each on 4 vCPUs.", "HSE06 single point with unfolded bands (96 atoms, 1 k-point, bands at 1 k-point): 21 min on 32 vCPUs (Intel Xeon).", "Together these used 14 vCPU-hours.", "Its runs, timed or not, include those on its pure end members."]}}